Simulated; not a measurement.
{"formula": "KHgCoCl6", "space_group": "C2", "property": "magnetic ground state among collinear orders", "method": {"name": "r²SCAN+U+rVV10 (U = 2.3 eV on Co)", "program": "dft", "known_error": "On oxides and halides with a U in our tests, it told rightly whether a magnet has a net moment or is an antiferromagnet in 158 of 184, missed measured ordered moments by 0.3 μB on average, and gave an order to 10 of 11 that really have none. Its competing phases and elements may have used any of our builds. Put on one zero, their energies agreed within 0.13 meV per atom in nine of ten, but about one magnetic run in fifty ended in another state."}, "notes": ["The moments are spins alone, and a site's is that within a sphere whose radius is about 0.4 of its atom's shortest bond.", "A label such as Cl1 counts that element's sites, in the structure's order.", "The values with spin–orbit coupling rest on a further run, with no atom moved and the spins started along c. All the others leave it out.", "In our tests on five chlorides and bromides, the gap in r²SCAN with a U was up to 1.5 eV too narrow."], "caution": "Some of these results are doubtful; see the notes after them.", "structure": {"cell": {"a": 5.129, "b": 15.742, "c": 6.99, "beta": 106.19}, "sites": [["K", "2a", 0, 0, 0], ["Hg", "2b", 0, 0.3332, 0.5], ["Co", "2b", 0, 0.592, 0.5], ["Cl", "4c", 0.1266, 0.5026, 0.296], ["Cl", "4c", 0.1004, 0.8286, 0.25], ["Cl", "4c", 0.1645, 0.1587, 0.304]], "relaxed_in": "r²SCAN+U+rVV10 (U = 2.3 eV on Co)", "starting_structure": "a calculated one from the Alexandria database"}, "values": {"magnetic_order": "antiferromagnetic", "kind_of_order_is_decided_in_this_method": true, "net_moment_μB_per_formula_unit": 0.0, "site_moments_μB": {"Co": [2.85, -2.85], "Cl1": [0.14, -0.14], "Cl3": [0.19, -0.19]}, "with_spin_orbit": {"sizes_of_spin_moments_μB": {"Co": 2.84, "Cl": {"from": 0.0, "to": 0.19}}}, "without_it_on_the_same_k_points": {"sizes_of_spin_moments_μB": {"Co": 2.85, "Cl": {"from": 0.0, "to": 0.19}}}, "list_of_orders": [{"order": "the ground state's order (spins opposed in none of the Co–Co pairs at 5.13 Å, all at 6.99 Å and all at 8.28 Å)", "energy_meV_per_magnetic_atom": -1.6}, {"order": "spins opposed in none of the Co–Co pairs at 5.13 Å, all at 6.99 Å and none at 8.28 Å", "energy_meV_per_magnetic_atom": -1.4}, {"order": "spins opposed in none of the Co–Co pairs at 5.13 Å, none at 6.99 Å and all at 8.28 Å", "energy_meV_per_magnetic_atom": -0.1}, {"order": "parallel spins", "energy_meV_per_magnetic_atom": 0}, {"order": "spins opposed in all of the Co–Co pairs at 5.13 Å, none at 6.99 Å and half at 8.28 Å", "energy_meV_per_magnetic_atom": 0.0}]}, "ground_state": {"method": "r²SCAN+U+rVV10", "program": "dft", "energy_above_hull_meV_per_atom": 89}, "notes_on_the_results": {"notes": ["By their coarse meshes of k-points, the list's energies can be several meV off.", "Spins are parallel out to 5.13 Å, and opposed in all of the Co–Co pairs at 6.99 Å and in all at 7.43 Å.", "This is the lowest state found from 11 collinear starts. The list's distances and energies, per Co, are from rougher runs with fewer k-points, on the structure relaxed from parallel spins. With the full k-points, and relaxed only where that promised a gain, this state lies 1.4 meV per Co below parallel spins. Relaxing this order promised next to no gain, so its structure is the one to which the parallel start relaxed. The list leaves out further states, from +0.3 up.", "The electrons with a U may settle in several states, and this is the lowest that a search found in this cell."]}}